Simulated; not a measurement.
{"material": "amorphous La₅₁Al₂₉Si₂₀ oxide", "family": "silicate, aluminate and oxynitride glasses", "design": {"Al": 29, "Mg": 0, "Sr": 0, "La": 51, "Y": 0, "Sc": 0, "Ta": 0, "Ti": 0, "nitrogen": 0}, "nominal_atomic_percent": {"La": 19.61, "Al": 11.15, "Si": 7.69, "O": 61.54}, "method": "A learned potential (a NEP fitted to r²SCAN) cooled 16 melts of about 402 atoms from 3400 K at 7 K/ps in LAMMPS. Anions were kept from pairing in the melts, and any percentage of N in the name is of the anions. The densities and neighbours are the potential's, at 300 K, over the 16 that stayed amorphous. The mean coordination counts the anions around a cation, which lie within 2.4 Å of Al, 3.2 Å of La and 2.1 Å of Si. The neighbours are counted in the same way. The rest are means over small cells, which the potential quenched faster. r²SCAN in the DFT code relaxed the atoms without spin, in a cell whose volume the potential had set, and HSE06 was run on the result. A gap lies between a cell's highest filled and lowest empty levels at Γ, so tail and defect states count. The formation energy is from the elements' crystals and O₂ and N₂ molecules, with no correction. The quench is many orders of magnitude faster than any real melt's, and the glass has no hydrogen or pores, so a deposited film may be denser or lighter. This composition may crystallise or unmix when it is really melted.", "check_against_measurements": {"summary": "This method's density was compared with 56 measurements on bulk silicate, aluminate and oxynitride glasses, of which 23 were new after the potential's last refit. It was 4% low on average and 11% low at worst, in the only glass with Ta, and a change between two glasses was off by 3.7% (root mean square). Only one glass had Ti, and every one with nitrogen also had Mg, Sr, Sc, Y or La. The number density is the same quantity over the known mean mass, so it has the same errors. No deposited film was compared, and nor was any gap, formation energy or coordination number.", "properties": {"density": {"bar": "met", "least_change_taken_as_resolved": "8%"}, "number density": {"bar": "met", "least_change_taken_as_resolved": "8%"}}}, "density_g_per_cm3": {"mean": 4.751, "standard_error": 0.01}, "atoms_per_nm3": {"mean": 67.713, "standard_error": 0.145}, "mean_coordination": {"mean": 5.633, "standard_error": 0.015}, "formation_energy_ev_per_atom": {"mean": -3.411, "standard_error": 0.004}, "r2scan_gap_ev": {"mean": 4.285, "standard_error": 0.051}, "hse06_gap_ev": {"mean": 5.354, "standard_error": 0.061}, "each_glass_density_g_per_cm3": [4.683, 4.747, 4.73, 4.74, 4.833, 4.74, 4.723, 4.695, 4.783, 4.799, 4.723, 4.734, 4.732, 4.811, 4.788, 4.761], "neighbours": {"Al": {"O": {"number": 4.119, "distance_angstrom": 1.784}}, "La": {"O": {"number": 7.135, "distance_angstrom": 2.57}}, "Si": {"O": {"number": 4.002, "distance_angstrom": 1.637}}}, "small_cells": {"asked": 6, "relaxed": 6, "with_hse06": 6, "whose_relaxation_ended_early": 0, "with_crystalline_order": 0}, "run_times": ["a learned potential's quench at 7 K/ps in LAMMPS, 4 melts to a run, 4 runs (398 to 403 atoms): 3,781 to 4,160 s each on 4 vCPUs (AMD EPYC).", "a learned potential's quench of 6 small cells in LAMMPS (78 atoms): 319 s on 4 vCPUs (AMD EPYC).", "r²SCAN relaxation, 6 runs (78 atoms): 37 to 104 s each on 16 vCPUs (AMD EPYC, Intel Xeon).", "r²SCAN single point, 6 runs (78 atoms): 8 to 16 s each on 16 vCPUs (AMD EPYC, Intel Xeon).", "HSE06 single point, 6 runs (78 atoms): 16 to 53 s each on 16 vCPUs (AMD EPYC, Intel Xeon)."]}